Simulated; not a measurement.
{"material": "amorphous SiO₂", "defect": "Pt in place of Si", "method": "These results are calculated by density functional theory, in the hybrid HSE06 unless a key names another functional. The film is modelled by 6 periodic cells, with no surface, which were chosen from 12 for a low energy, a wide gap and few dangling bonds. First the learned potential PET-MAD-S 1.6 quenched them from the melt at about 80 K/ps, with springs to keep hot anions from pairing. r²SCAN then aged each by keeping whichever of over 100 local disturbances lowered it, and r²SCAN+rVV10 relaxed it to zero stress. Plain r²SCAN then relaxed its atoms once more. Each site is a random Si atom of a cell. The film only relaxes about the defect, and isn't melted or annealed with it, so an impurity that was there during growth may be bonded otherwise. Our plane-wave PAW DFT code relaxed each charge at fixed volume and spin, first in r²SCAN (500 eV) from distorted starts and from the neighbouring charges' structures, and then in HSE06 (450 eV) from the best of those, at the k-point (¼, ¼, ¼), with Γ too for the band edges. Spin–orbit coupling and zero-point motion are left out. Charged cells have Kumagai and Oba's correction, and vertical levels that of Gake et al., both in our own code, with the film's dielectric constants from perturbation theory in r²SCAN, at Γ in one to three of its cells.", "known_error": "In our tests, mostly on vacancies, H and main-group guests in oxides and nitrides, a site's thermodynamic level in HSE06 moved by 0.05 eV in VASP at the same structures (root mean square), by 0.2 in a cell four times as large, and by 0.2 with 60% more starts, which moved a mean of six sites by 0.1. Most hardly moved, and a few by 1 eV or more. Those starts moved HSE06's vertical levels by 0.4 eV, and formation energies in both HSE06 and r²SCAN by 0.2, apart from two sites in Si₃N₄. Where we compared them, HSE06's gaps of such cells lay from about 1.5 eV under measured ones (SiO₂ and AlN) to about 1 over (Nb₂O₅), so whether a level near an edge is in a real film's gap isn't settled.", "check_against_measurements": "In HSE06, eleven vertical levels in amorphous oxides were 0.9 eV from measured absorption, photoemission and detrapping energies (root mean square), which misses our bar of 0.6, though an absorption also has the attraction that these leave out. The error in a change was 1.2 eV, against 2.1 for predicting none. HSE06's thermodynamic levels in two silicate glasses failed against redox potentials in melts: under 80% of pairs were in order, and changes were worse than predicting none. A melt compensates each charge and these cells don't, and the errors follow the defect's charge, by about 1 eV for each unit.", "warnings": ["Some of these results are doubtful; see the notes after them."], "definitions": "A level is the Fermi level at which two relaxed charges are equal in energy, whatever barrier lies between them. A vertical level keeps the atoms of its first charge, and has no attraction between electron and hole. Each method's edges are its own highest filled and lowest empty levels of the same cell with nothing added. They can be tail states, and they and the film's own traps can lie on the miscoordinated atoms that a fast quench leaves. U is the level at which a charge gains an electron less that at which it loses one. It is given only at sites where every carrier is on or beside the defect, and the spin on the Pt changes in both steps with no bond between anions made or broken, so its mean needn't be the difference of the mean levels. A carrier counts as spread if under about half of it lies in a sphere of 15 atoms' volume. So small a cell can't hold a shallow, hydrogen-like state. A state with no unpaired electron is spin-restricted. Each method has its own state of each charge, which is the lowest that it found, except that one with a spread carrier has to be 0.7 eV lower to count, and one with a carrier trapped elsewhere 0.5 eV. Charges that weren't tried can be lower, as the film itself can trap further carriers. A bond is any contact within 0.45 Å of the covalent radii's sum that no third atom bridges at over 80°. Formation energies have the Fermi level at the method's own valence edge, and exchange atoms with fcc Pt and Si. They leave out what the glass itself gained, where undoing the defect shows a gain. If the Pt held all the change, its formal valence would be the charge plus 4. An atom's spin or share is that in its Voronoi cell.", "charges_tried": ["+1", "0", "−1", "−2"], "charges_left_out_as_too_large_for_the_cell": ["−3", "−4"], "site": "3 of 6", "place_angstrom": [3.59, 8.6, 8.82], "bonds_of_the_Si_that_was_there_in_r2scan": "O at 1.61, O at 1.61, O at 1.62, O at 1.63 Å", "the_host_cells_atoms_by_number_of_bonds_in_r2scan": {"O": {"2": 72}, "Si": {"4": 36}}, "structure_before_relaxing_made_from_the_r2scan_host": {"lattice_angstrom": [[11.573, 0.278, -0.173], [0.278, 11.647, -0.398], [-0.173, -0.398, 12.012]], "positions_angstrom": {"O1": [11.55, 1.8, 0.83], "O2": [6.22, 11.76, 7.34], "O3": [9.06, 4.94, 7.55], "O4": [9.46, 1.67, 4.5], "O5": [2.82, 9.29, 10.07], "O6": [7.83, 0.16, 9.58], "O7": [5.97, 9.45, 3.18], "O8": [5.04, 8.09, 9.3], "O9": [9.36, 8.62, 0.98], "O10": [10.92, 0.62, 6.37], "O11": [7.13, 5.08, 9.16], "O12": [0.29, 8.32, 0.13], "O13": [6.18, 2.17, 6.28], "O14": [11.46, 4.52, 8.47], "O15": [6.84, 6.25, 6.73], "O16": [9.42, 6.23, 2.07], "O17": [9.95, 2.42, 8.13], "O18": [7.97, 3.73, 5.26], "O19": [4.25, 6.67, 6.3], "O20": [4.4, 7.66, 2.12], "O21": [3.64, 11.32, 11.55], "O22": [7.16, 9.54, 8.37], "O23": [1.06, 10.72, 11.32], "O24": [9.03, 8.34, 3.58], "O25": [0.81, 1.28, 8.5], "O26": [10.84, 4.31, 1.14], "O27": [2.21, 3.88, 9.85], "O28": [11.27, 8.5, 5.04], "O29": [9.69, 3.98, 3.41], "O30": [7.28, 8.12, 10.61], "O31": [9.84, 0.25, 11.17], "O32": [7.1, 7.46, 2.0], "O33": [9.38, 9.54, 9.69], "O34": [6.67, 11.41, 4.75], "O35": [1.03, 6.26, 1.43], "O36": [5.77, 2.05, 1.22], "O37": [2.91, 9.65, 0.79], "O38": [0.55, 5.64, 10.83], "O39": [10.62, 11.47, 8.32], "O40": [3.7, 2.53, 2.79], "O41": [3.81, 9.52, 7.5], "O42": [4.88, 0.26, 3.14], "O43": [10.87, 10.9, 0.81], "O44": [11.3, 9.16, 2.58], "O45": [2.97, 0.24, 9.46], "O46": [2.83, 4.79, 7.46], "O47": [3.2, 2.32, 7.94], "O48": [2.83, 7.27, -0.07], "O49": [8.33, 0.5, 6.56], "O50": [5.54, 6.06, 10.92], "O51": [5.14, 8.74, -0.09], "O52": [2.07, 9.24, 5.57], "O53": [10.55, 3.68, 5.95], "O54": [6.18, 2.53, 3.71], "O55": [4.28, 10.4, 4.9], "O56": [2.76, 7.27, 8.41], "O57": [4.34, 1.89, 10.96], "O58": [8.51, 7.28, 8.47], "O59": [1.81, 7.33, 3.75], "O60": [1.57, 6.69, 6.22], "O61": [5.64, 11.17, 9.85], "O62": [9.91, 10.68, 4.3], "O63": [0.06, 3.0, 11.02], "O64": [4.72, 4.18, 9.17], "O65": [2.75, 4.99, 2.92], "O66": [5.87, 7.0, 4.3], "O67": [11.7, 5.56, 3.37], "O68": [1.82, 3.33, 1.11], "O69": [5.49, 4.56, 5.28], "O70": [2.43, 0.01, 6.89], "O71": [6.23, 3.59, 11.29], "O72": [4.28, 4.17, 0.85], "Si73": [10.28, 3.91, 7.55], "Si74": [9.55, 11.15, 9.48], "Si75": [2.54, 10.13, 11.44], "Si76": [1.23, 6.99, 0.02], "Si77": [10.85, 9.31, 1.02], "Si78": [2.36, 0.97, 8.18], "Si79": [3.82, 8.29, 0.74], "Si80": [5.73, 7.65, 10.69], "Si81": [1.28, 7.89, 5.18], "Si82": [9.57, 0.42, 5.51], "Si83": [10.37, 9.19, 3.91], "Si84": [8.11, 8.6, 9.3], "Si85": [7.85, 5.89, 7.96], "Si86": [5.63, 6.13, 5.65], "Si87": [6.75, 11.07, 8.69], "Si88": [8.7, 7.67, 2.13], "Si89": [5.91, 4.7, 10.13], "Si90": [0.65, 4.19, 10.08], "Si91": [2.87, 6.34, 7.09], "Si92": [5.47, 10.8, 3.89], "Si93": [10.89, 1.11, 7.92], "Si94": [5.82, 7.87, 2.92], "Si95": [3.24, 10.19, 6.12], "Si96": [6.72, 0.65, 6.44], "Si97": [4.03, 0.35, 10.66], "Si98": [0.32, 3.05, 0.6], "Si99": [9.45, 3.27, 4.8], "Si100": [10.43, 5.05, 2.49], "Si101": [5.29, 3.13, 0.09], "Si102": [1.47, 5.98, 2.95], "Si103": [3.26, 3.78, 8.63], "Si104": [3.12, 3.77, 1.92], "Si105": [5.14, 1.8, 2.71], "Si106": [6.44, 3.27, 5.12], "Si107": [11.2, 0.36, 0.21], "Pt108": [3.59, 8.6, 8.82]}}, "gap_in_hse06_ev": 7.48, "gap_in_r2scan_ev": 6.37, "levels": [{"charges": "+1/0", "above_valence_edge_in_hse06_ev": 1.03, "below_conduction_edge_in_hse06_ev": 6.45, "above_valence_edge_in_r2scan_ev": 0.53}, {"charges": "0/−1", "above_valence_edge_in_hse06_ev": 3.54, "below_conduction_edge_in_hse06_ev": 3.94, "above_valence_edge_in_r2scan_ev": 2.76}, {"charges": "−1/−2", "above_valence_edge_in_hse06_ev": 4.58, "below_conduction_edge_in_hse06_ev": 2.9, "above_valence_edge_in_r2scan_ev": 3.9}], "vertical_levels": [{"from_charge": "+1", "to_charge": "0", "above_valence_edge_in_hse06_ev": 1.98, "below_conduction_edge_in_hse06_ev": 5.5}, {"from_charge": "0", "to_charge": "+1", "above_valence_edge_in_hse06_ev": 0.15, "below_conduction_edge_in_hse06_ev": 7.33}, {"from_charge": "0", "to_charge": "−1", "above_valence_edge_in_hse06_ev": 4.73, "below_conduction_edge_in_hse06_ev": 2.75}, {"from_charge": "−1", "to_charge": "0", "above_valence_edge_in_hse06_ev": 2.36, "below_conduction_edge_in_hse06_ev": 5.12}, {"from_charge": "−1", "to_charge": "−2", "above_valence_edge_in_hse06_ev": 7.29, "below_conduction_edge_in_hse06_ev": 0.19}, {"from_charge": "−2", "to_charge": "−1", "above_valence_edge_in_hse06_ev": 3.42, "below_conduction_edge_in_hse06_ev": 4.06}], "u_by_charge_in_hse06_ev": {"0": 2.51, "−1": 1.04}, "states_in_hse06": [{"charge": "+1", "unpaired_electrons": 1, "carriers": "on or beside the defect", "lowest_of_the_charges_tried_at_fermi_levels": "below 1.03 eV", "formation_energy_in_r2scan_ev": 9.51, "correction_included_in_hse06_ev": 0.57, "bonds_of_the_added_Pt": "O at 1.89, O at 1.90, O at 1.90, O at 1.92, O at 2.27 Å", "atoms_with_most_spin": [{"atom": "Pt108", "spin": 0.37}, {"atom": "O41", "spin": 0.28, "from_the_added_atom_angstrom": 1.9, "bonds": "Si at 1.67, Pt at 1.92 Å"}, {"atom": "O5", "spin": 0.24, "from_the_added_atom_angstrom": 1.9, "bonds": "Si at 1.68, Pt at 1.90 Å"}], "other_minima": [{"uncorrected_energy_over_this_in_hse06_ev": 0.63, "unpaired_electrons": 3}, {"uncorrected_energy_over_this_in_hse06_ev": 0.81, "unpaired_electrons": 3}], "unpaired_electrons_tried_in_either_method": [1, 3, 5], "starts": {"HSE06": 6, "r²SCAN": 13}, "largest_force_ev_per_angstrom": 0.043, "relaxed_positions_of_atoms_that_moved_over_0.15_angstrom": {"O1": [10.97, 1.85, 0.7], "O2": [6.62, 11.99, 7.5], "O3": [9.03, 4.72, 7.74], "O4": [9.67, 1.81, 4.33], "O5": [2.37, 9.37, 10.41], "O6": [8.2, 0.04, 9.86], "O8": [5.03, 8.81, 9.28], "O10": [11.02, 0.68, 6.23], "O13": [5.99, 2.01, 6.03], "O16": [9.52, 6.38, 2.06], "O17": [10.14, 2.24, 8.19], "O18": [7.95, 3.54, 5.44], "O20": [4.46, 7.52, 2.16], "O21": [3.9, 11.18, 11.51], "O22": [7.38, 9.63, 8.31], "O23": [1.37, 11.08, 12.2], "O25": [0.87, 0.73, 8.63], "O26": [10.69, 4.31, 1.27], "O29": [9.47, 4.29, 3.6], "O30": [7.13, 8.09, 10.4], "O31": [10.7, -0.24, 10.74], "O33": [9.52, 9.28, 9.66], "O34": [6.57, 11.14, 4.97], "O36": [5.7, 2.17, 1.07], "O37": [3.14, 9.65, 1.07], "O39": [10.52, 11.15, 7.93], "O41": [3.98, 9.48, 6.98], "O42": [5.28, 0.3, 3.04], "O43": [10.67, 10.9, 0.68], "O45": [3.24, -0.16, 9.31], "O46": [2.66, 4.92, 7.59], "O47": [2.98, 2.27, 8.06], "O49": [8.38, 0.68, 6.27], "O50": [5.13, 6.25, 10.32], "O52": [1.94, 9.41, 5.3], "O54": [6.29, 2.7, 3.53], "O55": [4.11, 10.54, 4.44], "O56": [2.95, 7.38, 8.6], "O57": [4.22, 1.84, 10.82], "O60": [1.65, 7.02, 6.39], "O61": [5.97, 11.33, 9.91], "O62": [10.0, 10.78, 4.17], "O63": [0.07, 3.07, 11.18], "O64": [4.68, 4.05, 8.95], "O65": [2.65, 4.82, 2.98], "O68": [1.54, 2.97, 1.45], "O70": [2.55, 0.04, 6.77], "O71": [5.84, 3.85, 11.29], "O72": [3.85, 4.0, 0.75], "Si73": [10.31, 3.78, 7.65], "Si74": [9.86, 10.85, 9.37], "Si75": [2.65, 10.22, 11.84], "Si78": [2.4, 0.79, 8.17], "Si80": [5.55, 7.79, 10.5], "Si82": [9.69, 0.54, 5.32], "Si87": [7.11, 11.16, 8.78], "Si89": [5.7, 4.78, 9.97], "Si91": [2.92, 6.46, 7.21], "Si93": [10.94, 0.88, 7.83], "Si95": [3.22, 10.27, 5.72], "Si97": [4.24, 0.25, 10.62], "Si98": [0.1, 3.01, 0.72], "Si100": [10.35, 5.14, 2.59], "Si101": [5.03, 3.18, -0.01], "Si104": [2.92, 3.55, 2.01], "Si105": [5.26, 1.86, 2.62], "Pt108": [3.26, 9.24, 8.74]}}, {"charge": "0", "unpaired_electrons": 0, "carriers": "on or beside the defect", "lowest_of_the_charges_tried_at_fermi_levels": "above 1.03 eV and below 3.54 eV", "formation_energy_in_r2scan_ev": 10.04, "bonds_of_the_added_Pt": "O at 1.90, O at 1.92, O at 1.96, O at 1.99, O at 2.25 Å", "other_minima": [{"uncorrected_energy_over_this_in_hse06_ev": 0.61, "unpaired_electrons": 2}], "unpaired_electrons_tried_in_either_method": [0, 2, 4], "starts": {"HSE06": 2, "r²SCAN": 13}, "largest_force_ev_per_angstrom": 0.036, "relaxed_positions_of_atoms_that_moved_over_0.15_angstrom": {"O1": [10.96, 1.84, 0.7], "O2": [6.61, 11.99, 7.5], "O3": [9.04, 4.72, 7.76], "O4": [9.67, 1.81, 4.34], "O5": [2.34, 9.3, 10.48], "O6": [8.18, 0.04, 9.86], "O8": [4.98, 8.85, 9.3], "O10": [11.01, 0.68, 6.24], "O13": [5.98, 2.02, 6.04], "O14": [11.47, 4.42, 8.59], "O15": [6.92, 6.1, 6.73], "O16": [9.51, 6.38, 2.07], "O17": [10.13, 2.23, 8.2], "O18": [7.96, 3.52, 5.46], "O19": [4.33, 6.53, 6.45], "O20": [4.46, 7.54, 2.19], "O21": [3.87, 11.19, 11.51], "O22": [7.37, 9.63, 8.31], "O23": [1.36, 11.06, 12.24], "O25": [0.86, 0.74, 8.63], "O26": [10.67, 4.28, 1.3], "O29": [9.47, 4.3, 3.63], "O30": [7.1, 8.08, 10.4], "O31": [10.69, -0.24, 10.75], "O33": [9.5, 9.27, 9.68], "O34": [6.57, 11.16, 4.95], "O36": [5.7, 2.2, 1.07], "O37": [3.15, 9.66, 1.09], "O39": [10.5, 11.15, 7.94], "O41": [3.94, 9.36, 6.87], "O42": [5.28, 0.31, 3.02], "O43": [10.64, 10.9, 0.68], "O45": [3.24, -0.13, 9.29], "O46": [2.61, 4.96, 7.6], "O47": [2.94, 2.29, 8.02], "O48": [2.78, 7.3, 0.09], "O49": [8.37, 0.69, 6.28], "O50": [5.1, 6.27, 10.27], "O52": [1.91, 9.47, 5.2], "O54": [6.31, 2.69, 3.53], "O55": [4.09, 10.59, 4.41], "O56": [2.88, 7.41, 8.6], "O57": [4.22, 1.84, 10.81], "O60": [1.7, 7.04, 6.33], "O61": [5.96, 11.34, 9.92], "O62": [9.98, 10.78, 4.19], "O63": [0.08, 3.09, 11.21], "O64": [4.66, 4.05, 8.93], "O65": [2.65, 4.84, 2.97], "O68": [1.52, 2.96, 1.48], "O70": [2.53, 0.04, 6.75], "O71": [5.8, 3.87, 11.27], "O72": [3.82, 3.99, 0.74], "Si73": [10.31, 3.77, 7.67], "Si74": [9.84, 10.84, 9.38], "Si75": [2.63, 10.18, 11.81], "Si78": [2.39, 0.79, 8.14], "Si80": [5.5, 7.82, 10.47], "Si82": [9.68, 0.54, 5.33], "Si87": [7.08, 11.16, 8.79], "Si89": [5.66, 4.8, 9.94], "Si91": [2.92, 6.51, 7.23], "Si93": [10.94, 0.87, 7.84], "Si95": [3.23, 10.24, 5.73], "Si97": [4.21, 0.25, 10.62], "Si98": [0.09, 3.01, 0.74], "Si100": [10.35, 5.14, 2.6], "Si101": [5.0, 3.19, -0.02], "Si103": [3.1, 3.8, 8.61], "Si104": [2.92, 3.56, 2.02], "Si105": [5.27, 1.87, 2.61], "Pt108": [3.23, 9.29, 8.73]}}, {"charge": "−1", "unpaired_electrons": 1, "carriers": "on or beside the defect", "lowest_of_the_charges_tried_at_fermi_levels": "above 3.54 eV and below 4.58 eV", "formation_energy_in_r2scan_ev": 12.8, "correction_included_in_hse06_ev": 0.27, "bonds_of_the_added_Pt": "O at 1.96, O at 2.00, O at 2.01, O at 2.10, O at 2.25 Å", "atoms_with_most_spin": [{"atom": "Pt108", "spin": 0.66}, {"atom": "O8", "spin": 0.22, "from_the_added_atom_angstrom": 2.1, "bonds": "Si at 1.57, Pt at 2.10 Å"}], "other_minima": [{"uncorrected_energy_over_this_in_hse06_ev": 0.31, "unpaired_electrons": 1}], "unpaired_electrons_tried_in_either_method": [1, 3], "starts": {"HSE06": 2, "r²SCAN": 14}, "largest_force_ev_per_angstrom": 0.022, "relaxed_positions_of_atoms_that_moved_over_0.15_angstrom": {"O1": [10.97, 1.85, 0.69], "O2": [6.64, 11.95, 7.51], "O3": [9.03, 4.73, 7.73], "O4": [9.67, 1.81, 4.33], "O5": [2.27, 9.32, 10.47], "O6": [8.18, 0.01, 9.89], "O8": [5.05, 8.83, 9.41], "O10": [11.0, 0.69, 6.24], "O13": [5.99, 2.02, 6.06], "O14": [11.45, 4.42, 8.59], "O15": [6.91, 6.1, 6.73], "O16": [9.5, 6.38, 2.07], "O17": [10.09, 2.24, 8.19], "O18": [7.96, 3.52, 5.45], "O19": [4.3, 6.52, 6.43], "O20": [4.43, 7.53, 2.22], "O21": [3.84, 11.2, 11.49], "O22": [7.39, 9.6, 8.36], "O23": [1.36, 11.05, 12.29], "O25": [0.84, 0.81, 8.61], "O26": [10.66, 4.28, 1.3], "O29": [9.48, 4.31, 3.63], "O30": [7.22, 8.02, 10.51], "O31": [10.7, -0.22, 10.74], "O33": [9.54, 9.26, 9.69], "O34": [6.54, 11.17, 4.95], "O36": [5.7, 2.19, 1.07], "O37": [3.17, 9.66, 1.07], "O39": [10.49, 11.17, 7.94], "O41": [3.96, 9.42, 6.83], "O42": [5.28, 0.3, 3.01], "O43": [10.63, 10.9, 0.65], "O45": [3.22, -0.09, 9.27], "O46": [2.6, 4.94, 7.57], "O47": [2.96, 2.3, 8.0], "O48": [2.81, 7.3, 0.09], "O49": [8.36, 0.68, 6.25], "O50": [5.18, 6.26, 10.36], "O51": [5.23, 8.55, 0.0], "O52": [1.89, 9.47, 5.18], "O54": [6.3, 2.67, 3.55], "O55": [4.05, 10.63, 4.39], "O56": [2.83, 7.41, 8.56], "O57": [4.19, 1.83, 10.82], "O60": [1.69, 6.99, 6.26], "O61": [5.95, 11.38, 9.92], "O62": [9.99, 10.78, 4.17], "O63": [0.07, 3.1, 11.21], "O64": [4.65, 4.08, 8.94], "O65": [2.65, 4.85, 2.95], "O68": [1.52, 2.97, 1.48], "O70": [2.49, 0.07, 6.72], "O71": [5.83, 3.83, 11.26], "O72": [3.84, 3.99, 0.73], "Si73": [10.3, 3.77, 7.66], "Si74": [9.86, 10.83, 9.39], "Si75": [2.61, 10.16, 11.78], "Si78": [2.38, 0.81, 8.13], "Si79": [3.9, 8.23, 0.85], "Si80": [5.58, 7.84, 10.52], "Si82": [9.68, 0.54, 5.32], "Si87": [7.08, 11.12, 8.81], "Si89": [5.67, 4.8, 9.96], "Si91": [2.89, 6.52, 7.23], "Si93": [10.93, 0.88, 7.84], "Si95": [3.2, 10.27, 5.72], "Si97": [4.18, 0.23, 10.59], "Si98": [0.09, 3.01, 0.73], "Si100": [10.35, 5.14, 2.6], "Si101": [5.0, 3.17, -0.04], "Si103": [3.1, 3.81, 8.59], "Si104": [2.92, 3.57, 2.01], "Si105": [5.26, 1.87, 2.61], "Pt108": [3.15, 9.34, 8.68]}}, {"charge": "−2", "unpaired_electrons": 0, "carriers": "on or beside the defect", "lowest_of_the_charges_tried_at_fermi_levels": "above 4.58 eV", "formation_energy_in_r2scan_ev": 16.7, "correction_included_in_hse06_ev": 1.22, "bonds_of_the_added_Pt": "O at 1.96, O at 2.00, O at 2.01, O at 2.15 Å", "unpaired_electrons_tried_in_either_method": [0, 2], "starts": {"HSE06": 1, "r²SCAN": 18}, "largest_force_ev_per_angstrom": 0.018, "relaxed_positions_of_atoms_that_moved_over_0.15_angstrom": {"O1": [11.13, 1.86, 0.85], "O2": [6.68, 11.89, 7.49], "O3": [8.83, 4.95, 7.59], "O4": [9.68, 1.84, 4.32], "O5": [2.13, 9.36, 10.35], "O6": [8.09, -0.01, 9.96], "O7": [5.73, 9.27, 3.2], "O8": [6.14, 6.83, 8.9], "O10": [10.96, 0.83, 6.31], "O11": [7.06, 4.55, 9.03], "O13": [5.97, 1.9, 6.01], "O14": [11.24, 4.57, 8.6], "O15": [6.85, 6.15, 6.58], "O16": [9.62, 6.44, 2.18], "O18": [7.89, 3.48, 5.35], "O20": [4.64, 7.37, 1.74], "O21": [3.78, 11.12, 11.48], "O22": [7.33, 9.54, 8.45], "O23": [1.36, 10.91, 12.37], "O24": [9.06, 8.56, 3.6], "O25": [0.76, 1.14, 8.62], "O26": [10.77, 4.34, 1.32], "O27": [1.99, 3.94, 9.98], "O29": [9.52, 4.32, 3.61], "O30": [7.43, 8.12, 10.68], "O31": [10.62, -0.11, 10.87], "O33": [9.61, 9.34, 9.62], "O34": [6.52, 11.01, 4.95], "O36": [5.7, 1.87, 1.09], "O37": [3.29, 9.43, 0.83], "O38": [0.31, 5.66, 10.98], "O39": [10.47, 11.39, 8.04], "O40": [3.69, 2.36, 2.74], "O41": [4.15, 9.69, 6.89], "O42": [5.23, 0.19, 3.06], "O43": [10.65, 10.94, 0.77], "O45": [3.04, -0.02, 9.28], "O46": [2.84, 5.03, 7.73], "O47": [3.04, 2.41, 8.16], "O48": [2.76, 7.11, -0.17], "O49": [8.34, 0.59, 6.17], "O50": [6.11, 5.73, 11.2], "O51": [5.05, 8.33, -0.78], "O52": [1.96, 9.45, 5.36], "O53": [10.45, 3.74, 6.06], "O54": [6.2, 2.61, 3.52], "O55": [3.95, 10.76, 4.44], "O56": [3.19, 7.54, 8.57], "O57": [4.12, 1.73, 10.87], "O59": [1.93, 7.21, 3.91], "O60": [1.68, 7.0, 6.49], "O61": [5.81, 11.25, 9.84], "O62": [10.19, 10.82, 4.19], "O63": [-0.14, 3.05, 11.15], "O64": [4.52, 4.19, 9.55], "O66": [5.79, 6.78, 4.15], "O67": [11.81, 5.5, 3.47], "O68": [1.66, 3.14, 1.22], "O69": [5.42, 4.42, 5.27], "O70": [2.38, 0.2, 6.77], "O71": [6.21, 3.21, 11.24], "O72": [4.15, 3.95, 0.75], "Si73": [10.05, 3.97, 7.65], "Si74": [9.83, 10.94, 9.45], "Si75": [2.56, 10.05, 11.69], "Si79": [3.98, 8.03, 0.4], "Si80": [6.1, 7.19, 10.46], "Si82": [9.72, 0.57, 5.33], "Si84": [8.24, 8.49, 9.31], "Si85": [7.5, 5.91, 8.1], "Si87": [7.03, 11.07, 8.82], "Si88": [8.77, 7.79, 2.2], "Si89": [5.99, 4.45, 10.2], "Si90": [0.43, 4.24, 10.19], "Si91": [3.03, 6.6, 7.31], "Si94": [5.8, 7.7, 2.83], "Si95": [3.2, 10.39, 5.84], "Si96": [6.74, 0.52, 6.35], "Si97": [4.07, 0.15, 10.57], "Si98": [0.13, 3.05, 0.7], "Si100": [10.45, 5.17, 2.65], "Si101": [5.15, 2.92, -0.01], "Si103": [3.12, 3.9, 8.84], "Si104": [3.05, 3.6, 1.9], "Si106": [6.36, 3.14, 5.05], "Si107": [11.3, 0.34, 0.38], "Pt108": [3.17, 9.5, 8.64]}}], "notes_on_the_results": {"warnings": ["HSE06 often shares a hole between two O in silica, as at five of our six sites of Al there, where spin resonance finds it on one."]}}